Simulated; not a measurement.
{"material": "amorphous In₅₅Ge₂₁Sn₁₄W₁₀ oxide", "nominal_atomic_percent": {"Ge": 7.43, "In": 19.47, "O": 64.6, "Sn": 4.96, "W": 3.54}, "how_its_cells_were_made": "The learned potential PET-MAD-S 1.6 cooled 6 melts of about 101 atoms (starting temperature 3000 to 3800 K) at 67 to 83 K/ps, with its pressure corrected to DFT's, to 45% of their starting temperature, and then to 300 K in a few ps. VASP, in r²SCAN+rVV10 without spin, then relaxed each glass's atoms and volume at 0 K. Springs kept the hot anions from pairing. So fast a quench leaves more disorder than a real glass has, and the composition may really crystallise or unmix.", "cell": "Number 6 of 6. One cell's values scatter about the glass's.", "atoms_in_the_cell": {"Ge": 8, "In": 20, "O": 65, "Sn": 5, "W": 3}, "structure": {"method": "A learned potential's quench, last relaxed in r²SCAN+rVV10 by our DFT code.", "cubic_cell_side_angstrom": 11.17, "positions_angstrom": {"Ge": [[4.22, 7.59, 8.54], [6.69, 1.8, 2.79], [4.54, 7.23, 1.09], [6.19, 1.77, 10.73], [8.91, 8.75, 3.12], [0.45, 9.59, 7.3], [0.25, 7.51, 4.97], [1.62, 5.63, 9.65]], "In": [[3.04, 2.64, 10.29], [0.69, 10.25, 1.8], [8.63, 9.81, 6.02], [5.45, 10.86, 5.49], [2.75, 9.43, 4.21], [6.25, 5.21, 9.92], [0.39, 0.87, 4.9], [10.36, 4.73, 3.54], [8.77, 6.21, 1.02], [0.1, 4.43, 6.76], [5.81, 10.39, 8.67], [5.04, 10.19, 1.21], [6.14, 7.9, 4.05], [5.95, 2.58, 7.14], [9.36, 1.86, 1.15], [2.29, 9.06, 10.39], [3.76, 4.89, 7.3], [2.87, 1.19, 6.93], [4.42, 4.35, 1.97], [3.41, 1.23, 3.04]], "O": [[0.9, 10.3, 3.87], [0.39, 5.56, 8.47], [1.19, 11.01, 6.59], [10.4, 1.12, 8.4], [1.23, 8.35, 0.92], [3.17, 10.42, 2.32], [1.33, 4.63, 3.0], [4.17, 8.6, 0.05], [9.94, 11.04, 10.86], [1.14, 8.29, 6.29], [7.69, 10.06, 9.57], [10.31, 3.67, 1.7], [11.16, 1.1, 1.81], [5.33, 0.79, 2.34], [3.99, 9.33, 8.62], [9.52, 3.76, 7.88], [2.9, 4.46, 9.23], [7.62, 9.5, 4.15], [1.76, 10.91, 0.06], [9.95, 8.46, 4.57], [1.25, 2.52, 6.14], [7.24, 10.0, 1.03], [2.05, 5.1, 5.99], [1.19, 5.39, 0.16], [2.39, 1.23, 8.93], [7.06, 3.67, 5.43], [6.58, 1.25, 4.63], [3.93, 3.23, 3.69], [5.26, 0.27, 10.55], [5.33, 5.72, 3.59], [9.03, 8.02, 10.96], [1.51, 7.56, 3.73], [9.59, 0.36, 5.26], [5.25, 8.32, 2.26], [4.08, 6.87, 7.0], [2.98, 2.81, 1.24], [8.03, 4.99, 10.83], [10.46, 6.48, 2.26], [7.21, 6.43, 5.18], [3.46, 0.34, 5.01], [5.1, 3.14, 10.79], [8.45, 1.85, 3.09], [9.31, 2.58, 10.35], [5.42, 5.77, 0.68], [3.95, 3.02, 6.39], [2.62, 7.14, 9.46], [8.3, 4.96, 3.09], [7.09, 1.93, 9.22], [6.74, 9.9, 6.82], [0.89, 9.83, 9.0], [9.72, 9.67, 1.89], [3.25, 6.28, 1.83], [4.98, 0.72, 7.39], [10.08, 3.28, 5.07], [10.71, 5.94, 5.29], [7.95, 1.74, 7.04], [6.24, 3.5, 2.74], [7.89, 7.47, 2.51], [0.9, 2.45, 10.73], [5.68, 4.36, 8.13], [5.64, 7.12, 9.41], [7.27, 1.7, 0.93], [9.94, 9.3, 7.44], [4.63, 9.01, 4.91], [1.52, 2.09, 3.55]], "Sn": [[8.51, 2.02, 5.12], [0.97, 2.91, 1.6], [2.33, 3.63, 4.72], [0.63, 0.6, 9.85], [1.25, 6.57, 1.85]], "W": [[9.02, 2.27, 8.65], [6.89, 4.97, 4.17], [8.61, 9.74, 11.08]]}}, "density": {"method": "The volume that VASP's r²SCAN+rVV10 gave after the learned potential's quench.", "known_error": "It was 4% from the measured density (root mean square) in 45 oxide glasses and dense films.", "g_per_cm3": 6.03}, "thermal_conductivity": {"method": "Calculated by the harmonic theory of Allen and Feldman, in r²SCAN+rVV10 without spin, by our plane-wave PAW DFT code. That relaxed the cell's atoms again at its volume, to 0.003 eV/Å, and found its force constants by perturbation theory, at 500 eV and Γ. They were interpolated to 4×4×4 wavevectors, with the long-ranged forces of the Born charges. A mode's diffusivity sums its couplings to the others by the heat flux, and we gave that sum's delta function a Gaussian's standard deviation of 1 meV, which is four spacings of the lower half of the modes. The modes have Bose–Einstein statistics, and the structure is frozen at every temperature. Anharmonicity, the long free paths of sound waves, any electrons' heat and a film's interfaces are left out.", "known_error": "It usually reads low, and it failed its check on films. For about 55 bulk oxide glasses at room temperature, it gave a median 0.8 of the measured value, and 0.65 to 1.1 for eight in ten. About a quarter of those were measured as diffusivities, which we multiplied by our own heat capacities. For 19 oxide and nitride films the median was 0.8 too, but that range was 0.5 to 1.6, and it predicted the changes between one laboratory's films no better than assuming none. In–Zn and In–Ga–Zn oxides read 0.45 to 0.75, and no oxide of Hf or Zr could be checked. Other temperatures are nearly unchecked, and the cold values can be much lower still, as Si₃N₄'s was at 100 K.", "at_300_k_w_per_m_k": 0.596, "along_x_y_and_z_at_300_k_w_per_m_k": [0.592, 0.577, 0.619], "by_temperature_w_per_m_k": {"100 K": 0.359, "150 K": 0.456, "200 K": 0.521, "250 K": 0.565, "300 K": 0.596, "400 K": 0.635, "500 K": 0.656, "600 K": 0.669}}, "dielectric_response": {"method": "Perturbation theory in r²SCAN+rVV10 by our DFT code, on a shifted 2×2×2 mesh, with the ions' part from the harmonic modes at Γ. One soft mode can dominate that part in a cell.", "known_error": "These weren't themselves checked against measurements. In 356 oxide cells both constants were a median 2% above those of a method in VASP, whose static constant erred by about 25% against measured oxides. That one was 1.6 to 1.8 times too high for five of nine films with much La or Zr, and only 0.4 to 0.6 of the four highest measured constants, those of Nb₂O₅, SrTa₂O₆, LaLuO₃ and a bismuth borate.", "electronic_dielectric_constant": 3.84, "static_dielectric_constant": 11.5, "mean_born_charges_e": {"Ge": 3.39, "In": 3.3, "O": -1.97, "Sn": 4.08, "W": 4.93}}, "run_times": ["r²SCAN+rVV10 relaxation, perturbation theory with a field and Allen–Feldman sums in our DFT code (101 atoms): 787 s on 16 vCPUs (AMD EPYC)."]}